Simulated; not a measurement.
{"formula": "Ce2Mn3Cu9As7", "space_group": "P-6", "property": "a calculation that gave no result", "of": {"calculation": "magnetocrystalline anisotropy", "settings": {"functional": "r2SCAN", "self-consistent": false}}, "method": {"name": "magnetocrystalline anisotropy, for the crystal as relaxed in r²SCAN", "program": "dft"}, "notes": ["The remaining notes are on the crystal's structure and ground state.", "r²SCAN leaves the 4f electron of trivalent Ce at the Fermi level, which can make an insulator a metal. A partly filled 4f shell has several states in r²SCAN, and a calculation can end in one that is up to 0.1 eV per atom above the lowest.", "r²SCAN can give a metal moments that are too large, or that the real one lacks, and can choose the wrong order."], "caution": "The crystal's structure or ground state is in some doubt; see the notes after the results.", "structure": {"cell": {"a": 9.903, "c": 3.993}, "sites": [["Ce", "1a", 0, 0, 0], ["Ce", "1d", "1/3", "2/3", 0.5], ["Mn", "3j", 0.4429, 0.2085, 0], ["Cu", "3j", 0.0845, 0.7018, 0], ["Cu", "3k", 0.0321, 0.2811, 0.5], ["Cu", "3k", 0.5063, 0.4542, 0.5], ["As", "1f", "2/3", "1/3", 0.5], ["As", "3j", 0.0833, 0.4488, 0], ["As", "3k", 0.2471, 0.2157, 0.5]], "relaxed_in": "r²SCAN", "starting_structure": "a measured one from the Crystallography Open Database"}, "ground_state": {"method": "r²SCAN", "program": "dft", "energy_above_hull_meV_per_atom": 26, "magnetic_order": "antiferromagnetic"}, "notes_on_the_results": {"notes": ["The anisotropy is not settled, since the electrons did not reach self-consistency.", "The remaining notes are on the crystal's structure and ground state.", "The ground state's bands, in r²SCAN, touch or overlap only slightly, and that functional can close a real gap."]}, "run_times": {"this_calculation": ["r²SCAN single point with force-theorem magnetic anisotropy, with its SCF unconverged, 2 runs (42 atoms, 80 k-points, spin-polarised): 15 to 60 min each on 16 vCPUs (Intel Xeon).", "r²SCAN single point with force-theorem magnetic anisotropy, stopped by an error (42 atoms, 80 k-points, spin-polarised): 75 min on 32 vCPUs (Intel Xeon).", "Together these used 60 vCPU-hours."]}}